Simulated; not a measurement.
{"guest": "Cl", "face": "CoSi₂(111)", "about": "Cl in place of Co, from the face inwards. That bears on whether it gathers at the face of a growing film of CoSi2, or is buried in it. The face was cut from the crystal with a = 5.35 Å, with Si outermost. ", "method": "Plane-wave PAW DFT in VASP 6.6.1, with its usual datasets at 450 eV. rev-vdW-DF2 made the structures, from the proposals of the learned potential PET-MAD. RPBE, BEEF-vdW and r²SCAN+rVV10 are single points on those, with all lengths scaled to each one's own lattice. The face is an ideal one, in a small cell with no other defect, and energies are electronic unless they say otherwise. The slab is Co16Si32, 10.7 Å thick with its lowest 12 atoms held, in a cell of 0.50 nm² by 24.3 Å. Its k-mesh is 3×3 for structures and 5×5 for energies, which are extrapolated from a Gaussian smearing of 0.2 eV, and have a dipole correction. The slab's runs have no spin, and each state was tested for a magnet from one start in rev-vdW-DF2. Against rev-vdW-DF2's, lengths are +0.7% in RPBE, +0.2% in BEEF-vdW, -0.7% in r²SCAN+rVV10. The guest is counted from HCl less ½ H2, in the gas, and the atom that it replaces from ferromagnetic solid Co, which needn't be in equilibrium with this compound.", "search": "One Co atom was replaced in each of 2 of its planes. At each site, PET-MAD relaxed 32 starts up to 1.5 Å off the site, and DFT the lowest one or two that stayed within 2.4 Å of it and left the other atoms on theirs. Any structure in which whole planes of the film had slid was set aside, even if lower, since these values are for the unfaulted film. The guest may be lower between the atoms, on top of the face, or where a neighbour has filled the site, none of which is sought here, and nor is any barrier.", "known_errors": ["Our check against measurements, mostly quoted ones, had only lone atoms in pure metals, with no halogen and only two on a lattice site. It added the interstitials' zero-point energies. For the deepest H's energy against the enthalpy of solution in the bulk, in 14 cases (H), rev-vdW-DF2 was off by a mean 0.11 eV (24% of their mean size), and by 21% in the changes between them, which met our mark. The first figure is 42% in RPBE, 52% in BEEF-vdW and 23% in r²SCAN+rVV10. For the face's state against the deepest, beside the enthalpy of segregation, in 15 cases (C, S, Si and H), rev-vdW-DF2 was off by a mean 0.29 eV (23% of their mean size), and by 56% in the changes between them, which missed our mark. The first figure is 25% in RPBE, 25% in BEEF-vdW and 30% in r²SCAN+rVV10. Those on a lattice site were off by 0.70 eV (50%) and 0.75 eV (79%), against measurements that we had marked beforehand as weak.", "In random samples, the differences between a case's states and tops moved by a mean 0.01 eV (1% of their mean size) and at most 0.10 eV, in 174 cases, with two more k-points each way in rev-vdW-DF2. Lone atoms' formation energies then moved by a mean 0.01 eV (1% of their mean size) and at most 0.14 eV, in 171 cases. The Bader charges' grid wasn't tested.", "Our DFT code, a second code with its own datasets, differed on the energies between states and tops by a mean 0.02 eV (1% of their mean size) and at most 0.14 eV, in 122 cases, and in r²SCAN+rVV10 by a mean 0.02 eV (1% of their mean size) and at most 0.15 eV, in 122 cases. It didn't repeat the formation energies.", "On lattice sites, a larger slab moved those differences in rev-vdW-DF2 by a mean 0.11 eV (13% of their mean size) and at most 0.53 eV, in 18 cases, and the formation energies by a mean 0.09 eV (5% of their mean size) and at most 0.59 eV, in 20 cases.", "Between the atoms, a larger slab moved those differences in rev-vdW-DF2 by a mean 0.08 eV (4% of their mean size) and at most 0.37 eV, in 9 cases, and the formation energies by a mean 0.05 eV (4% of their mean size) and at most 0.20 eV, in 9 cases.", "With three times the starts, on the same potential, 1 of 119 states and 1 of 15 tops were new or over 0.05 eV lower."], "sites": [{"site_under_the_outermost_atoms_Å": 0.7, "the_guest_lies": "in the site", "formation_energy_eV": {"rev-vdW-DF2": 2.81, "RPBE": 3.33, "BEEF-vdW": 3.02, "r²SCAN+rVV10": 2.97, "range": "0.52 eV, 17% of their mean size", "signs": "agree"}, "energy_over_that_at_3.8_Å_eV": {"rev-vdW-DF2": -0.88, "RPBE": -0.88, "BEEF-vdW": -1.04, "r²SCAN+rVV10": -0.83, "range": "0.21 eV, 23% of their mean size", "signs": "agree"}, "in_rev-vdW-DF2": {"move_off_the_site_Å": 0.41, "height_over_the_clean_face's_outermost_atoms_Å": -0.27, "nearest_neighbours_Å": {"Si": [2.58, 2.58, 2.58, 2.9, 3.05, 3.06, 3.06]}, "bader_charge_e": -0.67, "largest_move_of_a_film_atom_Å": 0.95, "it_and_its_neighbours_Å": "Cl 0.00 0.00 -0.27; Si -2.00 1.15 -1.43; Si 0.00 -2.31 -1.43; Si 2.00 1.15 -1.43; Si 0.00 0.00 -3.17; Si -2.54 -1.47 0.58; Si 0.00 2.93 0.58; Si 2.54 -1.47 0.58"}}, {"site_under_the_outermost_atoms_Å": 3.8, "the_guest_lies": "in the site", "formation_energy_eV": {"rev-vdW-DF2": 3.69, "RPBE": 4.21, "BEEF-vdW": 4.06, "r²SCAN+rVV10": 3.81, "range": "0.52 eV, 13% of their mean size", "signs": "agree"}, "in_rev-vdW-DF2": {"move_off_the_site_Å": 0.27, "height_over_the_clean_face's_outermost_atoms_Å": -3.51, "nearest_neighbours_Å": {"Si": [2.6, 2.6, 2.6, 2.68, 2.68, 2.68, 2.79, 2.81]}, "bader_charge_e": -0.8, "largest_move_of_a_film_atom_Å": 0.74, "it_and_its_neighbours_Å": "Cl 0.00 0.00 -3.51; Si 2.14 -1.24 -2.69; Si 0.00 2.47 -2.69; Si -2.14 -1.24 -2.69; Si 2.13 1.23 -4.57; Si -2.13 1.23 -4.57; Si 0.00 -2.46 -4.57; Si 0.00 0.00 -0.72; Si 0.00 0.00 -6.32"}}], "doubts": ["Some of these results are doubtful; see the notes after them."], "notes_on_the_results": {"doubts": ["The state at 0.7 Å isn't the lowest that was found. A structure with the guest over 2.4 Å from the site lies 2.14 eV lower, in rev-vdW-DF2 on the structures' mesh, and such structures weren't sought for themselves."]}, "run_times": ["rev-vdW-DF2 single points on a crystal at several volumes in VASP, 2 runs (2 to 3 atoms): 390 to 432 s each on 16 vCPUs (AMD EPYC).", "RPBE single points on a crystal at several volumes in VASP, 2 runs (2 to 3 atoms): 37 to 76 s each on 16 vCPUs (AMD EPYC).", "BEEF-vdW single points on a crystal at several volumes in VASP, 2 runs (2 to 3 atoms): 399 to 445 s each on 16 vCPUs (AMD EPYC).", "r²SCAN+rVV10 single points on a crystal at several volumes in VASP, 2 runs (2 to 3 atoms): 148 to 214 s each on 16 vCPUs (AMD EPYC).", "a search with the learned potential PET-MAD, 3 runs (48 atoms): 49 to 125 s each on 16 vCPUs (AMD EPYC, Intel Xeon).", "rev-vdW-DF2 relaxation of a slab in VASP, with the learned potential PET-MAD choosing the steps, 5 runs (48 atoms): 243 to 1,988 s each on 16 vCPUs (AMD EPYC, Intel Xeon).", "rev-vdW-DF2 single point on a slab in VASP, with Bader's charges by critic2, 3 runs (48 atoms): 326 to 617 s each on 16 vCPUs (AMD EPYC).", "RPBE, BEEF-vdW and r²SCAN+rVV10 single points on a slab in VASP, 3 runs (48 atoms): 1,640 to 2,248 s each on 16 vCPUs (AMD EPYC).", "rev-vdW-DF2 test for spin in VASP, 3 runs (48 atoms): 543 to 750 s each on 16 vCPUs (AMD EPYC, Intel Xeon).", "rev-vdW-DF2 relaxation of a molecule, and its single points in four functionals, in VASP, 2 runs (2 atoms): 132 to 182 s each on 16 vCPUs (AMD EPYC)."]}